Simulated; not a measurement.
{"formula": "Mg2PdAu8", "space_group": "C2/m", "property": "relaxed structure and formation energy", "method": {"name": "r²SCAN", "program": "dft", "known_error": "On alloys and other crystals with few anions or none in our tests, it missed measured formation enthalpies by 0.05 eV per atom and volumes by 1.5% on average. Its competing phases and elements may have used any of our builds. Put on one zero, their energies agreed within 0.13 meV per atom in nine of ten, but about one magnetic run in fifty ended in another state."}, "notes": ["A learned potential took the relaxation's first steps, and DFT finished it. No distortion of lower symmetry was looked for, except any that an order of spins or orbitals brings, so the crystal may be unstable against one.", "The values with spin–orbit coupling rest on a further run, with no atom moved. All the others leave it out.", "The hull is built from a list of measured and predicted phases of these elements, in the same method. Most of those were relaxed by a learned potential and then loosely by DFT, which in a few left the potential's cell as it was.", "In our tests the cohesive energies of 22 transition metals missed by 0.4 eV per atom on average, and a compound carries its elements' errors in proportion.", "The states at the Fermi level are averaged over about 0.1 eV.", "A label such as Au1 counts that element's sites, in the structure's order.", "The formation energy is relative to hcp Mg, fcc Pd (ferromagnetic in r²SCAN, unlike the real metal; the moments lower that metal by about 10 meV per Pd atom) and fcc Au.", "Our list of phases has no other structure of this formula, so none was compared."], "structure": {"cell": {"a": 14.801, "b": 4.054, "c": 6.528, "beta": 106.18}, "sites": [["Mg", "4i", 0.366, 0, 0.8202], ["Pd", "2a", 0, 0, 0], ["Au", "4i", 0.0884, 0, 0.4457], ["Au", "4i", 0.181, 0, 0.9082], ["Au", "4i", 0.2696, 0, 0.3628], ["Au", "4i", 0.4548, 0, 0.259]], "relaxed_in": "r²SCAN", "before_relaxation": {"source": "a calculated one from the Alexandria database", "space_group": "C2/m", "cell": {"a": 14.856, "b": 4.108, "c": 6.615, "beta": 106.47}, "sites": [["Mg", "4i", 0.3661, 0, 0.8204], ["Pd", "2a", 0, 0, 0], ["Au", "4i", 0.0886, 0, 0.4464], ["Au", "4i", 0.1811, 0, 0.9086], ["Au", "4i", 0.2701, 0, 0.3628], ["Au", "4i", 0.4547, 0, 0.2593]]}}, "values": {"formation_energy_eV_per_atom": -0.342, "energy_above_hull_meV_per_atom": 6, "cohesive_energy_eV_per_atom": 3.52, "band_gap_eV": 0.0, "states_at_fermi_level_per_eV_per_atom": 0.26, "unenhanced_sommerfeld_coefficient_mJ_per_K2_per_mol_of_atoms": 0.61, "density_g_per_cm3": 15.28, "volume_Å3_per_atom": 17.1, "magnetic_order": "none", "formation_energy_with_spin_orbit_eV_per_atom": -0.346, "band_gap_with_spin_orbit_eV": 0.0, "states_at_fermi_level_with_spin_orbit_per_eV_per_atom": 0.27, "dimensions_of_bonding": 3, "is_polar": false, "nearest_neighbours_Å": {"Mg–Au": 2.8, "Pd–Au": 2.84, "Au–Au": 2.85}, "neighbours": {"Mg": "10 Au at 2.80 to 2.95 Å and 2 Pd at 2.85 Å [cuboctahedron]", "Pd": "8 Au (6 at 2.84 and 2 at 2.90 Å) and 4 Mg at 2.85 Å [cuboctahedron]", "Au1": "1 Pd at 2.84 Å, 9 Au at 2.86 to 2.99 Å and 2 Mg at 2.87 Å [cuboctahedron]", "Au2": "8 Au at 2.85 to 2.95 Å, 3 Mg (2 at 2.90 and 1 at 2.95 Å) and 1 Pd at 2.90 Å [cuboctahedron]", "Au3": "3 Mg (2 at 2.87 and 1 at 2.93 Å) and 9 Au at 2.87 to 3.00 Å [cuboctahedron]", "Au4": "2 Mg at 2.80 and 2.84 Å, 2 Pd at 2.84 Å and 8 Au at 2.85 to 3.06 Å [cuboctahedron]"}, "lowest_mixture_of_other_formulas": [{"formula": "Mg2Au9", "space_group": "C2/m", "share_of_atoms": 0.364, "formation_energy_eV_per_atom": -0.304, "structure_is_by_analogy": true}, {"formula": "MgPdAu2", "space_group": "P4/mmm", "share_of_atoms": 0.364, "formation_energy_eV_per_atom": -0.536, "structure_is_from": "Alexandria"}, {"formula": "MgAu10", "space_group": "C2/m", "share_of_atoms": 0.273, "formation_energy_eV_per_atom": -0.155, "structure_is_by_analogy": true}], "energy_above_that_mixture_meV_per_atom": 6}, "notes_on_the_results": {"notes": ["The relaxed crystal is itself among the listed phases, one from Alexandria.", "No lower state came from starting with parallel spins."]}, "run_times": {"relaxation_and_ground_state": ["The learned potential PET-MAD, first guess at the structure, which DFT may not use (11 atoms): 15 s on 4 vCPUs (AMD EPYC).", "r²SCAN single point, 2 runs (11 atoms): 15 s (200 k-points, light settings) and 19 s (60 k-points, spin-polarised) on 4 vCPUs (AMD EPYC).", "r²SCAN single point, 3 runs (11 atoms): from 9 s (200 k-points, spin-polarised, light settings) to 15 s (512 k-points) on 16 vCPUs (AMD EPYC), summing to 33 s.", "r²SCAN relaxation, 2 runs (11 atoms): 13 s (225 k-points, 6 steps) and 21 s (512 k-points, 4 steps) on 16 vCPUs (AMD EPYC).", "r²SCAN single point with band energies (11 atoms, 240 k-points, bands at 366 k-points): 17 s on 16 vCPUs (AMD EPYC).", "r²SCAN single point with density of states (11 atoms, 135 k-points, 1,080-point k-mesh for the density of states): 14 s on 16 vCPUs (AMD EPYC).", "r²SCAN+SOC single point with density of states (11 atoms, 135 k-points, 1,080-point k-mesh for the density of states): 58 s on 16 vCPUs (AMD EPYC).", "Together these used 45 vCPU-minutes."]}}